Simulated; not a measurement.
{"formula": "Nb4RhPt3", "space_group": "C2/m", "property": "plasma frequency and Fermi velocity", "method": {"name": "r²SCAN", "program": "The DFT code and BoltzTraP2 26.3.1", "known_error": "In our tests on 28 metals, its plasma frequencies missed the measured ones by 13% in the median and were mostly too high, most of all in the magnets Fe and FeSn, at 1.7 and 2.6 times the measured."}, "notes": ["BoltzTraP2 interpolated the bands from 3340 irreducible k-points. The sums over the Fermi surface are at 300 K, without spin–orbit coupling. The plasma frequency is Drude's, unscreened. All electrons are taken to have one mean free path λ, which isn't calculated. Correlations that make electrons heavier are left out."], "structure": {"cell": {"a": 9.036, "b": 3.971, "c": 7.946, "beta": 116.09}, "sites": [["Nb", "4i", 0.2481, 0, 0.3725], ["Nb", "4i", 0.252, 0, 0.8774], ["Rh", "2a", 0, 0, 0], ["Pt", "2c", 0, 0, 0.5], ["Pt", "4i", 0.4997, 0, 0.7499]], "relaxed_in": "r²SCAN", "starting_structure": "a calculated one from the Open Quantum Materials Database"}, "values": {"plasma_frequency_eV": 6.36, "rms_fermi_velocity_1e5_m_per_s": 6.51, "resistivity_times_mean_free_path_1e-16_ohm_m2": 8.33, "lowest_plasma_frequency_eV": 5.73, "highest_plasma_frequency_eV": 6.75, "resistivity_times_mean_free_path_along_best_axis_1e-16_ohm_m2": 7.34, "resistivity_times_mean_free_path_along_worst_axis_1e-16_ohm_m2": 10.5}, "ground_state": {"method": "r²SCAN", "program": "dft", "energy_above_hull_meV_per_atom": 0, "magnetic_order": "none"}, "notes_on_the_results": {"notes": ["The plasma frequency is 6.75 eV along b, 6.55 at 5° from c and 5.73 at 5° from the normal to the bc plane, with a root mean square of 6.36. On their own k-mesh, these sums have 0.58 states per eV and atom at the Fermi level.", "The resistivity times λ is 7.34 × 10⁻¹⁶ Ω m² along b, 7.78 at 5° from c and 10.5 at 5° from the normal to the bc plane, with a harmonic mean of 8.33."]}, "run_times": {"this_property": ["r²SCAN single point with band energies, 9 runs (8 atoms, 400 k-points): from 9 s (bands at 184 k-points) to 20 s (bands at 1,113 k-points) on 16 vCPUs (AMD EPYC), summing to 2.4 min.", "BoltzTraP2, band interpolation and Boltzmann transport, 3 runs (8 atoms, 7 bands): from 6 s (184 irreducible k-points) to 15 s (1,256 irreducible k-points) on 4 vCPUs (AMD EPYC), summing to 29 s.", "BoltzTraP2, band interpolation and Boltzmann transport (8 atoms, 7 bands, 3,340 irreducible k-points): 38 s on 32 vCPUs (AMD EPYC).", "Together these used 60 vCPU-minutes."]}}